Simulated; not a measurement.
{"formula": "Li2VO2(PO4)", "space_group": "Pna2_1", "property": "infrared spectrum", "method": {"name": "r²SCAN, from the harmonic vibrations at Γ and the Born charges", "program": "dft", "known_error": "In our tests of r²SCAN on 200 measured infrared and Raman lines of 41 crystals, half of the frequencies were within 1.6% and nine in ten within 7%, soft ones worst, but no intensity was compared with a measurement."}, "notes": ["By symmetry, the optical modes are 30A2, seen in Raman spectra alone; and 29A1 + 29B1 + 29B2, seen in both Raman and infrared spectra.", "Only a few kinds of bond are examined in naming a mode's motion, so it may also stretch others.", "The lines are at their harmonic, transverse frequencies. Stability away from Γ wasn't calculated. Intensities are areas, averaged over directions and for a mole of the formula as it's written. A relative one has the largest as 100, and is null where symmetry forbids the line. Brackets give the direction of the field that is absorbed. Only the main shares of the kinetic energy are given.", "The remaining notes are on the crystal's structure and ground state.", "In a chromate or an alkali metal's vanadate, the gap in r²SCAN can be too wide, as four were by 15 to 23% in our tests."], "caution": "Some of these results are doubtful; see the notes after them.", "structure": {"cell": {"a": 10.295, "b": 4.63, "c": 8.52}, "sites": [["Li", "4a", 0.0885, 0.0262, 0], ["Li", "4a", 0.1317, 0.5343, 0.2976], ["V", "4a", 0.1094, 0.481, 0.6792], ["P", "4a", 0.2181, 0.0827, 0.4809], ["O", "4a", 0.0121, 0.2992, 0.1501], ["O", "4a", 0.0489, 0.2564, 0.8064], ["O", "4a", 0.0817, 0.232, 0.4894], ["O", "4a", 0.2125, 0.7361, 0.1182], ["O", "4a", 0.215, 0.757, 0.49], ["O", "4a", 0.221, 0.6876, 0.8236]], "relaxed_in": "r²SCAN", "starting_structure": "a calculated one from the Materials Project"}, "values": {"infrared_active_lines": 87, "strongest_line_cm-1": 1109, "its_intensity_km_per_mol": 715, "total_intensity_km_per_mol": 6980, "highest_polar_longitudinal_frequency_cm-1": 1180, "lines": [{"frequency_cm-1": 78, "symmetry": "B2 (∥ b)", "relative_intensity": 0, "raman_active": true, "kinetic_energy": "O 58%, P 21%, V 15%"}, {"frequency_cm-1": 83, "symmetry": "A1 (∥ c)", "relative_intensity": 0, "raman_active": true, "kinetic_energy": "O 49%, V 29%, P 18%"}, {"frequency_cm-1": 99, "symmetry": "A2", "relative_intensity": null, "raman_active": true, "kinetic_energy": "V 48%, O 40%"}, {"frequency_cm-1": 100, "symmetry": "B1 (∥ a)", "relative_intensity": 0, "raman_active": true, "kinetic_energy": "V 48%, O 42%"}, {"frequency_cm-1": 108, "symmetry": "A1 (∥ c)", "relative_intensity": 0, "raman_active": true, "kinetic_energy": "O 77%"}, {"frequency_cm-1": 118, "symmetry": "A2", "relative_intensity": null, "raman_active": true, "kinetic_energy": "O 48%, V 36%"}, {"frequency_cm-1": 126, "symmetry": "B2 (∥ b)", "relative_intensity": 0, "raman_active": true, "kinetic_energy": "O 62%, P 18%, V 18%"}, {"frequency_cm-1": 154, "symmetry": "A2", "relative_intensity": null, "raman_active": true, "kinetic_energy": "O 54%, P 17%, V 17%"}, {"frequency_cm-1": 156, "symmetry": "B1 (∥ a)", "relative_intensity": 0, "raman_active": true, "kinetic_energy": "O 60%, P 26%"}, {"frequency_cm-1": 158, "symmetry": "A1 (∥ c)", "relative_intensity": 0, "raman_active": true, "kinetic_energy": "O 55%, P 18%, V 18%"}, {"frequency_cm-1": 164, "symmetry": "A2", "relative_intensity": null, "raman_active": true, "kinetic_energy": "O 57%, P 24%"}, {"frequency_cm-1": 170, "symmetry": "A1 (∥ c)", "relative_intensity": 2, "raman_active": true, "kinetic_energy": "O 58%, V 16%, Li 16%"}, {"frequency_cm-1": 172, "symmetry": "B2 (∥ b)", "relative_intensity": 0, "raman_active": true, "kinetic_energy": "O 59%, V 27%"}, {"frequency_cm-1": 181, "symmetry": "B1 (∥ a)", "relative_intensity": 0, "raman_active": true, "kinetic_energy": "O 83%, Li 16%"}, {"frequency_cm-1": 182, "symmetry": "A2", "relative_intensity": null, "raman_active": true, "kinetic_energy": "O 62%, Li 29%"}, {"frequency_cm-1": 193, "symmetry": "B2 (∥ b)", "relative_intensity": 0, "raman_active": true, "kinetic_energy": "O 67%, V 20%"}, {"frequency_cm-1": 201, "symmetry": "A1 (∥ c)", "relative_intensity": 0, "raman_active": true, "kinetic_energy": "O 53%, Li 33%"}, {"frequency_cm-1": 201, "symmetry": "B1 (∥ a)", "relative_intensity": 3, "raman_active": true, "kinetic_energy": "O 55%, V 21%, P 16%"}, {"frequency_cm-1": 206, "symmetry": "B2 (∥ b)", "relative_intensity": 4, "raman_active": true, "kinetic_energy": "O 62%, V 24%"}, {"frequency_cm-1": 206, "symmetry": "A2", "relative_intensity": null, "raman_active": true, "kinetic_energy": "O 93%"}, {"frequency_cm-1": 214, "symmetry": "A2", "relative_intensity": null, "raman_active": true, "kinetic_energy": "O 49%, Li 24%"}, {"frequency_cm-1": 223, "symmetry": "B2 (∥ b)", "relative_intensity": 0, "raman_active": true, "kinetic_energy": "O 71%"}, {"frequency_cm-1": 224, "symmetry": "A1 (∥ c)", "relative_intensity": 0, "raman_active": true, "kinetic_energy": "O 53%, V 25%"}, {"frequency_cm-1": 227, "symmetry": "B1 (∥ a)", "relative_intensity": 0, "raman_active": true, "kinetic_energy": "O 71%, Li 19%"}, {"frequency_cm-1": 229, "symmetry": "A1 (∥ c)", "relative_intensity": 4, "raman_active": true, "kinetic_energy": "O 44%, Li 35%, V 17%"}, {"frequency_cm-1": 231, "symmetry": "B1 (∥ a)", "relative_intensity": 17, "raman_active": true, "kinetic_energy": "Li 56%, O 26%, V 17%"}, {"frequency_cm-1": 242, "symmetry": "B1 (∥ a)", "relative_intensity": 2, "raman_active": true, "kinetic_energy": "O 54%, V 21%"}, {"frequency_cm-1": 244, "symmetry": "B2 (∥ b)", "relative_intensity": 9, "raman_active": true, "kinetic_energy": "Li 52%, O 41%"}, {"frequency_cm-1": 248, "symmetry": "B1 (∥ a)", "relative_intensity": 2, "raman_active": true, "kinetic_energy": "O 92%"}, {"frequency_cm-1": 254, "symmetry": "A2", "relative_intensity": null, "raman_active": true, "kinetic_energy": "O 53%, Li 44%"}, {"frequency_cm-1": 254, "symmetry": "B2 (∥ b)", "relative_intensity": 0, "raman_active": true, "kinetic_energy": "O 48%, Li 46%"}, {"frequency_cm-1": 258, "symmetry": "A1 (∥ c)", "relative_intensity": 3, "raman_active": true, "kinetic_energy": "O 57%, Li 42%"}, {"frequency_cm-1": 268, "symmetry": "A2", "relative_intensity": null, "raman_active": true, "kinetic_energy": "O 75%, Li 15%"}, {"frequency_cm-1": 269, "symmetry": "A1 (∥ c)", "relative_intensity": 0, "raman_active": true, "kinetic_energy": "O 65%, Li 32%"}, {"frequency_cm-1": 272, "symmetry": "B2 (∥ b)", "relative_intensity": 4, "raman_active": true, "kinetic_energy": "O 56%, Li 36%"}, {"frequency_cm-1": 278, "symmetry": "B1 (∥ a)", "relative_intensity": 32, "raman_active": true, "kinetic_energy": "O 58%, Li 31%"}, {"frequency_cm-1": 279, "symmetry": "B2 (∥ b)", "relative_intensity": 19, "raman_active": true, "kinetic_energy": "O 46%, Li 43%"}, {"frequency_cm-1": 280, "symmetry": "A1 (∥ c)", "relative_intensity": 2, "raman_active": true, "kinetic_energy": "O 58%, Li 40%"}, {"frequency_cm-1": 282, "symmetry": "B1 (∥ a)", "relative_intensity": 0, "raman_active": true, "kinetic_energy": "Li 62%, O 32%"}, {"frequency_cm-1": 286, "symmetry": "A2", "relative_intensity": null, "raman_active": true, "kinetic_energy": "Li 65%, O 29%"}, {"frequency_cm-1": 299, "symmetry": "A2", "relative_intensity": null, "raman_active": true, "kinetic_energy": "O 77%"}, {"frequency_cm-1": 310, "symmetry": "B2 (∥ b)", "relative_intensity": 0, "raman_active": true, "kinetic_energy": "Li 54%, O 42%"}, {"frequency_cm-1": 317, "symmetry": "B1 (∥ a)", "relative_intensity": 21, "raman_active": true, "kinetic_energy": "Li 59%, O 29%"}, {"frequency_cm-1": 319, "symmetry": "A2", "relative_intensity": null, "raman_active": true, "kinetic_energy": "O 53%, Li 24%, V 23%"}, {"frequency_cm-1": 321, "symmetry": "B2 (∥ b)", "relative_intensity": 1, "raman_active": true, "kinetic_energy": "O 55%, Li 35%"}, {"frequency_cm-1": 324, "symmetry": "A1 (∥ c)", "relative_intensity": 0, "raman_active": true, "kinetic_energy": "O 66%, Li 27%"}, {"frequency_cm-1": 324, "symmetry": "B1 (∥ a)", "relative_intensity": 0, "raman_active": true, "kinetic_energy": "O 74%, Li 15%"}, {"frequency_cm-1": 330, "symmetry": "A1 (∥ c)", "relative_intensity": 2, "raman_active": true, "kinetic_energy": "O 45%, Li 42%"}, {"frequency_cm-1": 343, "symmetry": "B1 (∥ a)", "relative_intensity": 2, "raman_active": true, "kinetic_energy": "Li 78%, O 16%"}, {"frequency_cm-1": 343, "symmetry": "A2", "relative_intensity": null, "raman_active": true, "kinetic_energy": "Li 63%, O 35%"}, {"frequency_cm-1": 345, "symmetry": "A1 (∥ c)", "relative_intensity": 63, "raman_active": true, "kinetic_energy": "O 43%, Li 39%, V 18%"}, {"frequency_cm-1": 346, "symmetry": "B2 (∥ b)", "relative_intensity": 7, "raman_active": true, "kinetic_energy": "O 65%, V 17%, Li 16%"}, {"frequency_cm-1": 354, "symmetry": "A2", "relative_intensity": null, "raman_active": true, "kinetic_energy": "Li 50%, O 38%"}, {"frequency_cm-1": 360, "symmetry": "A2", "relative_intensity": null, "raman_active": true, "kinetic_energy": "Li 55%, O 26%, V 16%"}, {"frequency_cm-1": 364, "symmetry": "B1 (∥ a)", "relative_intensity": 2, "raman_active": true, "kinetic_energy": "O 47%, Li 31%, V 20%"}, {"frequency_cm-1": 368, "symmetry": "A1 (∥ c)", "relative_intensity": 2, "raman_active": true, "kinetic_energy": "Li 76%, O 22%"}, {"frequency_cm-1": 370, "symmetry": "A1 (∥ c)", "relative_intensity": 0, "raman_active": true, "kinetic_energy": "Li 68%, O 29%"}, {"frequency_cm-1": 372, "symmetry": "B2 (∥ b)", "relative_intensity": 21, "raman_active": true, "kinetic_energy": "Li 61%, O 36%"}, {"frequency_cm-1": 375, "symmetry": "A2", "relative_intensity": null, "raman_active": true, "kinetic_energy": "Li 47%, O 44%"}, {"frequency_cm-1": 385, "symmetry": "B1 (∥ a)", "relative_intensity": 0, "raman_active": true, "kinetic_energy": "O 84%"}, {"frequency_cm-1": 387, "symmetry": "B1 (∥ a)", "relative_intensity": 25, "raman_active": true, "kinetic_energy": "Li 73%, O 22%"}, {"frequency_cm-1": 393, "symmetry": "B2 (∥ b)", "relative_intensity": 5, "raman_active": true, "kinetic_energy": "O 53%, Li 45%"}, {"frequency_cm-1": 393, "symmetry": "A2", "relative_intensity": null, "raman_active": true, "kinetic_energy": "O 46%, Li 39%"}, {"frequency_cm-1": 396, "symmetry": "A1 (∥ c)", "relative_intensity": 15, "raman_active": true, "kinetic_energy": "O 65%, V 23%"}, {"frequency_cm-1": 397, "symmetry": "A1 (∥ c)", "relative_intensity": 7, "raman_active": true, "kinetic_energy": "Li 61%, O 36%"}, {"frequency_cm-1": 398, "symmetry": "B2 (∥ b)", "relative_intensity": 24, "raman_active": true, "kinetic_energy": "O 41%, Li 30%, V 23%"}, {"frequency_cm-1": 405, "symmetry": "A2", "relative_intensity": null, "raman_active": true, "kinetic_energy": "O 71%, Li 20%"}, {"frequency_cm-1": 412, "symmetry": "B1 (∥ a)", "relative_intensity": 3, "raman_active": true, "kinetic_energy": "O 66%, Li 24%"}, {"frequency_cm-1": 424, "symmetry": "B2 (∥ b)", "relative_intensity": 5, "raman_active": true, "kinetic_energy": "O 61%, Li 37%"}, {"frequency_cm-1": 433, "symmetry": "A1 (∥ c)", "relative_intensity": 39, "raman_active": true, "kinetic_energy": "O 72%, Li 22%"}, {"frequency_cm-1": 437, "symmetry": "A2", "relative_intensity": null, "raman_active": true, "kinetic_energy": "O 51%, Li 43%"}, {"frequency_cm-1": 438, "symmetry": "B1 (∥ a)", "relative_intensity": 0, "raman_active": true, "kinetic_energy": "O 56%, Li 36%"}, {"frequency_cm-1": 468, "symmetry": "B2 (∥ b)", "relative_intensity": 0, "raman_active": true, "kinetic_energy": "Li 58%, O 39%"}, {"frequency_cm-1": 476, "symmetry": "A2", "relative_intensity": null, "raman_active": true, "kinetic_energy": "O 76%"}, {"frequency_cm-1": 481, "symmetry": "A1 (∥ c)", "relative_intensity": 8, "raman_active": true, "kinetic_energy": "O 86%"}, {"frequency_cm-1": 482, "symmetry": "B2 (∥ b)", "relative_intensity": 4, "raman_active": true, "kinetic_energy": "O 67%, Li 21%"}, {"frequency_cm-1": 489, "symmetry": "B1 (∥ a)", "relative_intensity": 0, "raman_active": true, "kinetic_energy": "O 75%"}, {"frequency_cm-1": 513, "symmetry": "A1 (∥ c)", "relative_intensity": 0, "raman_active": true, "kinetic_energy": "O 69%, V 15%"}, {"frequency_cm-1": 514, "symmetry": "A2", "relative_intensity": null, "raman_active": true, "kinetic_energy": "O 63%, V 23%"}, {"frequency_cm-1": 519, "symmetry": "B1 (∥ a)", "relative_intensity": 0, "raman_active": true, "kinetic_energy": "O 57%, V 24%"}, {"frequency_cm-1": 520, "symmetry": "B2 (∥ b)", "relative_intensity": 0, "raman_active": true, "kinetic_energy": "O 70%"}, {"frequency_cm-1": 559, "symmetry": "B1 (∥ a)", "relative_intensity": 13, "raman_active": true, "kinetic_energy": "O 77%, P 21%"}, {"frequency_cm-1": 566, "symmetry": "A2", "relative_intensity": null, "raman_active": true, "kinetic_energy": "O 84%"}, {"frequency_cm-1": 570, "symmetry": "A1 (∥ c)", "relative_intensity": 0, "raman_active": true, "kinetic_energy": "O 74%, P 18%"}, {"frequency_cm-1": 572, "symmetry": "B2 (∥ b)", "relative_intensity": 4, "raman_active": true, "kinetic_energy": "O 74%, P 16%"}, {"frequency_cm-1": 604, "symmetry": "A1 (∥ c)", "relative_intensity": 19, "raman_active": true, "kinetic_energy": "O 74%, P 25%"}, {"frequency_cm-1": 607, "symmetry": "B2 (∥ b)", "relative_intensity": 38, "raman_active": true, "kinetic_energy": "O 74%, P 24%"}, {"frequency_cm-1": 623, "symmetry": "A1 (∥ c)", "relative_intensity": 7, "raman_active": true, "kinetic_energy": "O 70%, P 22%"}, {"frequency_cm-1": 628, "symmetry": "B2 (∥ b)", "relative_intensity": 0, "raman_active": true, "kinetic_energy": "O 74%, P 22%"}, {"frequency_cm-1": 628, "symmetry": "A2", "relative_intensity": null, "raman_active": true, "kinetic_energy": "O 80%"}, {"frequency_cm-1": 630, "symmetry": "B1 (∥ a)", "relative_intensity": 6, "raman_active": true, "kinetic_energy": "O 75%, P 18%"}, {"frequency_cm-1": 643, "symmetry": "A2", "relative_intensity": null, "raman_active": true, "kinetic_energy": "O 72%, P 18%"}, {"frequency_cm-1": 649, "symmetry": "B1 (∥ a)", "relative_intensity": 0, "raman_active": true, "kinetic_energy": "O 77%"}, {"frequency_cm-1": 910, "symmetry": "A2", "relative_intensity": null, "raman_active": true, "kinetic_energy": "O 73%, V 23%"}, {"frequency_cm-1": 910, "symmetry": "A1 (∥ c)", "relative_intensity": 37, "raman_active": true, "kinetic_energy": "O 72%, V 24%"}, {"frequency_cm-1": 916, "symmetry": "B2 (∥ b)", "relative_intensity": 38, "raman_active": true, "kinetic_energy": "O 71%"}, {"frequency_cm-1": 931, "symmetry": "B1 (∥ a)", "relative_intensity": 13, "raman_active": true, "kinetic_energy": "O 85%", "motion": "stretches P–O"}, {"frequency_cm-1": 932, "symmetry": "A2", "relative_intensity": null, "raman_active": true, "kinetic_energy": "O 87%", "motion": "stretches P–O"}, {"frequency_cm-1": 939, "symmetry": "B1 (∥ a)", "relative_intensity": 13, "raman_active": true, "kinetic_energy": "O 73%, V 19%"}, {"frequency_cm-1": 941, "symmetry": "A1 (∥ c)", "relative_intensity": 34, "raman_active": true, "kinetic_energy": "O 64%, P 31%", "motion": "stretches P–O"}, {"frequency_cm-1": 943, "symmetry": "A1 (∥ c)", "relative_intensity": 5, "raman_active": true, "kinetic_energy": "O 91%", "motion": "stretches P–O"}, {"frequency_cm-1": 946, "symmetry": "B2 (∥ b)", "relative_intensity": 0, "raman_active": true, "kinetic_energy": "O 92%", "motion": "stretches P–O"}, {"frequency_cm-1": 947, "symmetry": "B1 (∥ a)", "relative_intensity": 100, "raman_active": true, "kinetic_energy": "O 77%, V 17%"}, {"frequency_cm-1": 966, "symmetry": "A2", "relative_intensity": null, "raman_active": true, "kinetic_energy": "O 83%"}, {"frequency_cm-1": 971, "symmetry": "B2 (∥ b)", "relative_intensity": 39, "raman_active": true, "kinetic_energy": "O 66%, P 23%", "motion": "stretches P–O"}, {"frequency_cm-1": 977, "symmetry": "A1 (∥ c)", "relative_intensity": 37, "raman_active": true, "kinetic_energy": "O 80%, V 16%"}, {"frequency_cm-1": 991, "symmetry": "B2 (∥ b)", "relative_intensity": 1, "raman_active": true, "kinetic_energy": "O 76%"}, {"frequency_cm-1": 996, "symmetry": "B1 (∥ a)", "relative_intensity": 11, "raman_active": true, "kinetic_energy": "O 75%, P 17%", "motion": "stretches P–O"}, {"frequency_cm-1": 996, "symmetry": "A1 (∥ c)", "relative_intensity": 77, "raman_active": true, "kinetic_energy": "O 63%, P 35%", "motion": "stretches P–O"}, {"frequency_cm-1": 1020, "symmetry": "B2 (∥ b)", "relative_intensity": 12, "raman_active": true, "kinetic_energy": "O 65%, P 24%", "motion": "stretches P–O"}, {"frequency_cm-1": 1027, "symmetry": "A2", "relative_intensity": null, "raman_active": true, "kinetic_energy": "O 62%, P 32%", "motion": "stretches P–O"}, {"frequency_cm-1": 1061, "symmetry": "A2", "relative_intensity": null, "raman_active": true, "kinetic_energy": "O 61%, P 34%", "motion": "stretches P–O"}, {"frequency_cm-1": 1074, "symmetry": "B1 (∥ a)", "relative_intensity": 3, "raman_active": true, "kinetic_energy": "O 60%, P 38%", "motion": "stretches P–O"}, {"frequency_cm-1": 1109, "symmetry": "B2 (∥ b)", "relative_intensity": 100, "raman_active": true, "kinetic_energy": "O 57%, P 42%", "motion": "stretches P–O"}, {"frequency_cm-1": 1110, "symmetry": "A1 (∥ c)", "relative_intensity": 1, "raman_active": true, "kinetic_energy": "O 57%, P 43%", "motion": "stretches P–O"}, {"frequency_cm-1": 1119, "symmetry": "A2", "relative_intensity": null, "raman_active": true, "kinetic_energy": "O 56%, P 42%", "motion": "stretches P–O"}, {"frequency_cm-1": 1124, "symmetry": "B1 (∥ a)", "relative_intensity": 2, "raman_active": true, "kinetic_energy": "O 56%, P 42%", "motion": "stretches P–O"}]}, "ground_state": {"method": "r²SCAN", "program": "dft", "energy_above_hull_meV_per_atom": 4, "magnetic_order": "none"}, "notes_on_the_results": {"notes": ["The second strongest line, at 947 cm⁻¹, is 100% as strong as the strongest, so a small error could make them change places.", "The Born charges, as means over directions and each element's atoms, are 1.18 for Li, 3.77 for V, 3.55 for P and −1.61 for O. A line's dipole needn't follow from the mean Born charges, since their principal values run from 0.82 to 1.40 for Li, from 2.40 to 4.60 for P and from −3.62 to −0.67 for O."]}, "run_times": {"this_property": ["r²SCAN DFPT Γ-point phonons, permittivity and Born charges with their ground state (40 atoms, 45 k-points, further k-points of its own for the field's response): 4.7 min on 16 vCPUs (Intel Xeon)."]}}